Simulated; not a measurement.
{"formula": "TiVCo2", "space_group": "P4/mmm", "property": "plasma frequency and Fermi velocity", "method": {"name": "r²SCAN", "program": "The DFT code and BoltzTraP2 26.3.1", "known_error": "In our tests on 28 metals, its plasma frequencies missed the measured ones by 13% in the median and were mostly too high, most of all in the magnets Fe and FeSn, at 1.7 and 2.6 times the measured."}, "notes": ["BoltzTraP2 interpolated the bands from 864 irreducible k-points. The sums over the Fermi surface are at 300 K, without spin–orbit coupling. The plasma frequency is Drude's, unscreened. All electrons are taken to have one mean free path λ, which isn't calculated. Correlations that make electrons heavier are left out.", "These are the figures of the magnetic order that is given, and can change much with that order.", "The remaining notes are on the crystal's structure and ground state.", "r²SCAN puts the magnetic metals Cr, Fe and Co too low in energy beside many of their compounds, so one that has been made can seem unstable, most of all where that element is among its competing phases.", "r²SCAN can give a metal moments that are too large, or that the real one lacks, and can choose the wrong order."], "caution": "The crystal's structure or ground state is in some doubt; see the notes after the results.", "values": {"plasma_frequency_eV": 3.62, "rms_fermi_velocity_1e5_m_per_s": 3.4, "resistivity_times_mean_free_path_1e-16_ohm_m2": 13.9, "lowest_plasma_frequency_eV": 3.55, "highest_plasma_frequency_eV": 3.77, "resistivity_times_mean_free_path_along_best_axis_1e-16_ohm_m2": 12.5, "resistivity_times_mean_free_path_along_worst_axis_1e-16_ohm_m2": 14.8, "spin_polarisation_of_current_percent": 51}, "structure": {"cell": {"a": 2.948, "c": 5.836}, "sites": [["Ti", "1a", 0, 0, 0], ["V", "1b", 0, 0, 0.5], ["Co", "2h", 0.5, 0.5, 0.2546]], "relaxed_in": "r²SCAN", "starting_structure": "a calculated one from the Alexandria database"}, "ground_state": {"method": "r²SCAN", "program": "dft", "energy_above_hull_meV_per_atom": 10, "magnetic_order": "ferromagnetic"}, "notes_on_the_results": {"notes": ["The plasma frequency is 3.55 eV in the ab plane and 3.77 along c, with a root mean square of 3.62.", "The resistivity times λ is 14.8 × 10⁻¹⁶ Ω m² in the ab plane and 12.5 along c, with a harmonic mean of 13.9.", "The mean plasma frequency is 3.15 eV for the majority spin and 1.79 eV for the minority spin, which add in squares. In these sums the two spins have 0.47 and 0.08 states per eV and atom, with root-mean-square velocities of 3.21 and 4.35 × 10⁵ m/s. With one relaxation time, the current's spin polarisation is 51%, in favour of the majority spin.", "The remaining notes are on the crystal's structure and ground state.", "The crystal's relaxation moved far from the starting structure."]}, "run_times": {"this_property": ["r²SCAN single point with band energies (4 atoms, 3,872 k-points, bands at 147 k-points, spin-polarised): 25 s on 4 vCPUs (AMD EPYC).", "r²SCAN single point with band energies, 4 runs (4 atoms, 3,872 k-points, spin-polarised): from 12 s (bands at 320 k-points) to 14 s (bands at 354 k-points) on 16 vCPUs (AMD EPYC), summing to 51 s.", "BoltzTraP2, band interpolation and Boltzmann transport, 3 runs (4 atoms, 9 bands): from 8 s (147 irreducible k-points) to 15 s (864 irreducible k-points) on 4 vCPUs (AMD EPYC), summing to 34 s.", "Together these used 18 vCPU-minutes."]}}